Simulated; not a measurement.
{"subject": "Diffusion of Ti along the Σ11 (332)[1-10] symmetric tilt boundary of W (bcc)", "series": ["Solutes and the host's own atoms diffusing along the Σ11 (332)[1-10] symmetric tilt boundary of W (bcc), in which the moving element changes", "Diffusion of Ti along grain boundaries of W (bcc), in which the boundary changes", "Diffusion of Ti along the Σ11 (332)[1-10] symmetric tilt boundary of metals, in which the host changes"], "method": "Plane-wave PAW r²SCAN, at a cutoff of 360 eV, with no spin–orbit coupling, zero-point energy, tunnelling or entropy. The periodic cell has 152 sites and one defect, 10.4 Å from its images. Its size is fixed, as are the atoms at its second boundary, 13.1 Å away. The perfect crystal's cell has 128 sites, and meshes that are about as dense. A learned potential proposed the defect's forms and the hops between them, some of several atoms at once, within about 4.5 Å of the boundary. An optimiser of ours then relaxed on r²SCAN's forces the forms that might be lowest, and the forms and saddles of the lowest routes, aiming at 0.03 eV/Å, on 4 k-points and with a Gaussian smearing of 0.25 eV. Those runs had no spin. It passed by those of the host's hops that the potential, corrected by the case's DFT results, put about 0.3 eV or more under their route's top. Hops in which atoms pass from site to site in a ring round the cell were left out. Each relaxed hop was traced from end to end, in steps that move no atom by more than about 1 Å, so a short one may have no points but its ends and its top. No frequencies were calculated. Each energy is a single point on 21 k-points, with a search for lower electronic states, extrapolated from a smearing of 0.15 eV. There the program solves a few k-points and interpolates to the rest, and the search's trials take a coarser mesh. The other methods are such single points on r²SCAN's deciding structures, on 21 k-points, scaled to their own volume of W: PBEsol (330 eV, lengths × 0.9952) and RPBE (330 eV, lengths × 1.0091). Lengths, charges and moments are r²SCAN's. A route is a chain of hops that carries Ti on without end, at least partly along the named direction, and its migration barrier is its highest point over that defect's lowest form. A guest and its vacancy or extra atom travel together, within about half the cell's width, so routes on which they part are left out. Each activation energy counts from the lowest state in its own cell, so where the boundary binds the mover it can have a higher one than the crystal and still carry more. An activation energy adds the cost of forming that defect from the lowest state of Ti in the same cell, with the host's atoms taken from or given to the perfect crystal.", "known_errors": "In random cases without a gap, a second search, twice as hard and on another potential, changed the easiest direction's value by 0.03 eV on average (2% of the mean value), and by over 0.1 eV in 4 of 32, and the other direction's by 0.02 eV on average (1% of the mean value), and by over 0.1 eV in 3 of 32. In tests, mostly of metals' grain boundaries, a new search in a cell of about twice the area changed the easiest direction's value by 0.15 eV on average (8% of the mean value), and by over 0.1 eV in 7 of 12, and the other direction's by 0.13 eV on average (6% of the mean value), and by over 0.1 eV in 3 of 11. One ordered boundary or interface at 0 K isn't a real one, which is more disordered and has many routes.", "lab_check": "This sort missed its lab check, of activation energies in metals. Differences between guests in one metal were off by 0.41 eV, or 148% of their measured size. Differences between metals' self-diffusion were off by 0.50 eV, or 54% of their measured size. Most guests' measurements are of the triple product, which includes segregation, and were compared with the route's top over the guest in the perfect crystal. The median of three of our higher-energy boundaries stood for a polycrystal. Each was taken in its easiest direction, though a real polycrystal needs the harder ones too.", "clean_boundary": {"method": "r²SCAN", "crystal": "bcc", "sigma": 11, "disorientation_deg": 50.48, "energy_J_m2": 2.578, "excess_volume_A": 0.26, "work_of_separation_J_m2": 5.22, "roomiest_hole_radius_A": 2.06, "roomiest_hole_radius_in_the_bulk_A": 1.77, "repeat_in_coincidence_cells": 1, "found_by": "A search of 6,143 trials on interatomic potentials, ranked by the learned PET-MAD, varied the grains' slide, the boundary's number of atoms and its repeat, at the crystal's composition. r²SCAN relaxed the lowest candidates, and this is the lowest of those that ended soundly, or the simplest that ties with it. Another form lies within 3% of its energy."}, "in_the_perfect_crystal": [{"defect": "Ti on a site", "searched": {"PET-MAD": {"starts": 5, "forms": 1}, "r²SCAN": {"forms": 1}}, "forms": [{"form": "A", "Ti": {"neighbours_A": {"W": [2.75, 2.75, 2.75, 2.75, 2.75, 2.75, 2.75, 2.75, 3.16, 3.16, 3.16, 3.16, 3.16, 3.16]}, "next_atom_beyond_those_A": 4.48, "Voronoi_volume_A3": 16.0, "from_the_nearest_W_site_A": 0.0, "Bader_charge_e": 1.28}, "over_the_lowest_form_eV": {"r²SCAN": 0.0}}], "lowest_form_over_the_lowest_state_of_Ti_here_eV": {"r²SCAN": 0.0, "PBEsol": 0.0, "RPBE": 0.0}}, {"defect": "Ti in place of W, with one W vacancy", "searched": {"PET-MAD": {"starts": 25, "forms": 5, "paths": 15}, "r²SCAN": {"forms": 4, "paths": 2, "further_tops_looked_at": 1}}, "forms": [{"form": "A", "Ti": {"neighbours_A": {"W": [2.75, 2.75, 2.75, 2.75, 2.75, 2.75, 2.76, 2.77, 3.16, 3.16, 3.16, 3.16, 3.16, 3.17]}, "next_atom_beyond_those_A": 4.48, "Voronoi_volume_A3": 16.0, "from_the_nearest_W_site_A": 0.0, "Bader_charge_e": 1.28}, "emptiest_W_site_before_it_was_emptied": {"neighbours_A": {"W": [2.74, 2.74, 2.74, 2.74, 2.74, 2.74, 2.74, 2.74, 3.17, 3.17, 3.17, 3.17, 3.17, 3.17]}, "next_atom_beyond_those_A": 4.48, "Voronoi_volume_A3": 15.9}, "nearest_atom_to_that_site_now_A": 2.71, "Ti_to_that_A": 5.25, "over_the_lowest_form_eV": {"r²SCAN": 0.0}}, {"form": "B", "Ti": {"neighbours_A": {"W": [2.75, 2.75, 2.75, 2.75, 2.76, 2.76, 2.76, 2.76, 3.15, 3.15, 3.15, 3.15, 3.16, 3.17]}, "next_atom_beyond_those_A": 4.47, "Voronoi_volume_A3": 16.0, "from_the_nearest_W_site_A": 0.01, "Bader_charge_e": 1.28}, "emptiest_W_site_before_it_was_emptied": {"neighbours_A": {"W": [2.74, 2.74, 2.74, 2.74, 2.74, 2.74, 2.74, 2.74, 3.17, 3.17, 3.17, 3.17, 3.17, 3.17]}, "next_atom_beyond_those_A": 4.48, "Voronoi_volume_A3": 15.9}, "nearest_atom_to_that_site_now_A": 2.71, "Ti_to_that_A": 4.47, "over_the_lowest_form_eV": {"r²SCAN": 0.03}}, {"form": "C", "Ti": {"neighbours_A": {"W": [2.75, 2.75, 2.75, 2.75, 2.75, 2.75, 2.75, 2.79, 3.16, 3.16, 3.16, 3.16, 3.16, 3.16]}, "next_atom_beyond_those_A": 4.48, "Voronoi_volume_A3": 16.0, "from_the_nearest_W_site_A": 0.0, "Bader_charge_e": 1.27}, "emptiest_W_site_before_it_was_emptied": {"neighbours_A": {"W": [2.74, 2.74, 2.74, 2.74, 2.74, 2.74, 2.74, 2.74, 3.17, 3.17, 3.17, 3.17, 3.17, 3.17]}, "next_atom_beyond_those_A": 4.48, "Voronoi_volume_A3": 15.9}, "nearest_atom_to_that_site_now_A": 2.7, "Ti_to_that_A": 5.49, "over_the_lowest_form_eV": {"r²SCAN": 0.1}}, {"form": "D", "Ti": {"neighbours_A": {"W": [2.73, 2.73, 2.73, 2.77, 2.77, 2.78, 2.84, 3.09, 3.09, 3.09, 3.21, 3.21, 3.21]}, "next_atom_beyond_those_A": 4.37, "Voronoi_volume_A3": 17.8, "from_the_nearest_W_site_A": 0.1, "Bader_charge_e": 1.3}, "emptiest_W_site_before_it_was_emptied": {"neighbours_A": {"W": [2.74, 2.74, 2.74, 2.74, 2.74, 2.74, 2.74, 2.74, 3.17, 3.17, 3.17, 3.17, 3.17, 3.17]}, "next_atom_beyond_those_A": 4.48, "Voronoi_volume_A3": 15.9}, "nearest_atom_to_that_site_now_A": 2.64, "Ti_to_that_A": 2.64, "over_the_lowest_form_eV": {"r²SCAN": 0.11}}], "lowest_form_over_the_lowest_state_of_Ti_here_eV": {"r²SCAN": 3.6, "PBEsol": 3.44, "RPBE": 3.23}, "main_hops": [{"hop": 1, "between_forms": ["D", "D"], "atoms_that_move_A": [["Ti", 2.54]], "Ti_at_the_top": {"neighbours_A": {"W": [2.69, 2.69, 2.69, 2.69, 2.69, 2.69]}, "next_atom_beyond_those_A": 3.4, "Voronoi_volume_A3": 19.8, "Bader_charge_e": 1.25}, "top_over_its_two_ends_eV": {"r²SCAN": [1.26, 1.26]}, "top_over_the_lowest_form_eV": {"r²SCAN": 1.38}}, {"hop": 2, "between_forms": ["D", "B"], "atoms_that_move_A": [["W", 2.67]], "W_at_the_top": {"neighbours_A": {"W": [2.67, 2.67, 2.67, 2.69, 2.7, 2.7]}, "next_atom_beyond_those_A": 3.26, "Voronoi_volume_A3": 19.5, "Bader_charge_e": 0.07}, "top_over_its_two_ends_eV": {"r²SCAN": [1.85, 1.94]}, "top_over_the_lowest_form_eV": {"r²SCAN": 1.97}}], "lowest_route_in_any_direction": {"hops_in_a_repeat": 7, "repeat_A": 2.74, "highest_hop": 2, "migration_barrier_eV": {"r²SCAN": 1.97, "PBEsol": 1.85, "RPBE": 1.75}}}, {"defect": "Ti as an interstitial, or on a site beside an interstitial W atom", "not_calculated": "The learned potential put this defect's forms, and any routes that it found, over 1 eV above another's."}], "at_the_boundary": [{"defect": "Ti on a site", "searched": {"PET-MAD": {"starts": 22, "forms": 6}, "r²SCAN": {"forms": 3}}, "forms": [{"form": "A", "Ti": {"height_A": 0.79, "neighbours_A": {"W": [2.7, 2.72, 2.81, 2.84, 2.9, 2.97, 3.06, 3.08, 3.17, 3.24, 3.3, 3.32, 3.36]}, "next_atom_beyond_those_A": 3.46, "Voronoi_volume_A3": 18.6, "from_the_nearest_W_site_A": 0.22, "Bader_charge_e": 1.28}, "over_the_lowest_form_eV": {"r²SCAN": 0.0}}], "lowest_form_over_the_lowest_state_of_Ti_here_eV": {"r²SCAN": 0.0, "PBEsol": 0.0, "RPBE": 0.0}}, {"defect": "Ti in place of W, with one W vacancy", "searched": {"PET-MAD": {"starts": 232, "forms": 218, "paths": 524}, "r²SCAN": {"forms": 28, "paths": 24, "further_tops_looked_at": 5}}, "forms": [{"form": "A", "Ti": {"height_A": 0.72, "neighbours_A": {"W": [2.75, 2.84, 2.85, 2.86, 2.97, 3.06, 3.12, 3.13, 3.18, 3.23, 3.24, 3.45, 3.52, 3.55, 3.57]}, "next_atom_beyond_those_A": 4.29, "Voronoi_volume_A3": 20.3, "from_the_nearest_W_site_A": 0.34, "Bader_charge_e": 1.32}, "emptiest_W_site_before_it_was_emptied": {"height_A": 0.64, "neighbours_A": {"W": [2.57, 2.6, 2.67, 2.68, 2.7, 2.88, 2.93, 2.93, 3.02, 3.08, 3.14, 3.18]}, "next_atom_beyond_those_A": 4.06, "Voronoi_volume_A3": 16.1}, "nearest_atom_to_that_site_now_A": 2.35, "Ti_to_that_A": 2.45, "over_the_lowest_form_eV": {"r²SCAN": 0.0}}, {"form": "B", "Ti": {"height_A": 0.75, "neighbours_A": {"W": [2.71, 2.78, 2.87, 2.93, 2.97, 3.08, 3.09, 3.13, 3.2, 3.25, 3.35, 3.36, 3.4, 3.42]}, "next_atom_beyond_those_A": 3.77, "Voronoi_volume_A3": 20.2, "from_the_nearest_W_site_A": 0.26, "Bader_charge_e": 1.31}, "emptiest_W_site_before_it_was_emptied": {"height_A": 0.64, "neighbours_A": {"W": [2.57, 2.6, 2.67, 2.68, 2.7, 2.88, 2.93, 2.93, 3.02, 3.08, 3.14, 3.18]}, "next_atom_beyond_those_A": 4.06, "Voronoi_volume_A3": 16.1}, "nearest_atom_to_that_site_now_A": 2.36, "Ti_to_that_A": 2.6, "over_the_lowest_form_eV": {"r²SCAN": 0.06}}, {"form": "C", "Ti": {"height_A": 0.79, "neighbours_A": {"W": [2.71, 2.75, 2.82, 2.86, 2.89, 3.03, 3.07, 3.09, 3.16, 3.25, 3.28, 3.38, 3.39, 3.47]}, "next_atom_beyond_those_A": 3.86, "Voronoi_volume_A3": 19.2, "from_the_nearest_W_site_A": 0.21, "Bader_charge_e": 1.25}, "emptiest_W_site_before_it_was_emptied": {"height_A": 0.64, "neighbours_A": {"W": [2.57, 2.6, 2.67, 2.68, 2.7, 2.88, 2.93, 2.93, 3.02, 3.08, 3.14, 3.18]}, "next_atom_beyond_those_A": 4.06, "Voronoi_volume_A3": 16.1}, "nearest_atom_to_that_site_now_A": 2.35, "Ti_to_that_A": 2.75, "over_the_lowest_form_eV": {"r²SCAN": 0.41}}, {"form": "D", "Ti": {"height_A": 0.67, "neighbours_A": {"W": [2.55, 2.57, 2.67, 2.69, 2.71, 2.85, 2.88, 2.92, 3.01, 3.02, 3.14, 3.15]}, "next_atom_beyond_those_A": 4.12, "Voronoi_volume_A3": 15.8, "from_the_nearest_W_site_A": 0.11, "Bader_charge_e": 1.17}, "emptiest_W_site_before_it_was_emptied": {"height_A": 0.64, "neighbours_A": {"W": [2.57, 2.6, 2.67, 2.68, 2.7, 2.88, 2.93, 2.93, 3.02, 3.08, 3.14, 3.18]}, "next_atom_beyond_those_A": 4.06, "Voronoi_volume_A3": 16.1}, "nearest_atom_to_that_site_now_A": 2.35, "Ti_to_that_A": 4.55, "over_the_lowest_form_eV": {"r²SCAN": 0.6}}, {"form": "E", "Ti": {"height_A": 0.62, "neighbours_A": {"W": [2.53, 2.59, 2.67, 2.72, 2.73, 2.77, 2.85, 2.95, 3.05, 3.1, 3.11]}, "next_atom_beyond_those_A": 4.04, "Voronoi_volume_A3": 16.3, "from_the_nearest_W_site_A": 0.11, "Bader_charge_e": 1.12}, "emptiest_W_site_before_it_was_emptied": {"height_A": 0.64, "neighbours_A": {"W": [2.57, 2.6, 2.67, 2.68, 2.7, 2.88, 2.93, 2.93, 3.02, 3.08, 3.14, 3.18]}, "next_atom_beyond_those_A": 4.06, "Voronoi_volume_A3": 16.1}, "nearest_atom_to_that_site_now_A": 2.32, "Ti_to_that_A": 3.01, "over_the_lowest_form_eV": {"r²SCAN": 0.66}}, {"form": "F", "Ti": {"height_A": 0.6, "neighbours_A": {"W": [2.71, 2.75, 2.8, 2.81, 2.96, 3.01, 3.08, 3.09, 3.18, 3.24, 3.34, 3.39]}, "next_atom_beyond_those_A": 3.43, "Voronoi_volume_A3": 19.2, "from_the_nearest_W_site_A": 0.43, "Bader_charge_e": 1.25}, "emptiest_W_site_before_it_was_emptied": {"height_A": 1.9, "neighbours_A": {"W": [2.57, 2.68, 2.7, 2.7, 2.72, 2.73, 2.78, 2.86, 3.09, 3.1, 3.14, 3.15]}, "next_atom_beyond_those_A": 3.71, "Voronoi_volume_A3": 15.8}, "nearest_atom_to_that_site_now_A": 2.23, "Ti_to_that_A": 2.86, "over_the_lowest_form_eV": {"r²SCAN": 0.68}}, {"form": "G", "Ti": {"height_A": 0.68, "neighbours_A": {"W": [2.56, 2.58, 2.71, 2.74, 2.75, 2.77, 2.91, 2.93, 3.06, 3.06, 3.09, 3.11]}, "next_atom_beyond_those_A": 4.18, "Voronoi_volume_A3": 16.0, "from_the_nearest_W_site_A": 0.13, "Bader_charge_e": 1.18}, "emptiest_W_site_before_it_was_emptied": {"height_A": 1.9, "neighbours_A": {"W": [2.57, 2.68, 2.7, 2.7, 2.72, 2.73, 2.78, 2.86, 3.09, 3.1, 3.14, 3.15]}, "next_atom_beyond_those_A": 3.71, "Voronoi_volume_A3": 15.8}, "nearest_atom_to_that_site_now_A": 2.24, "Ti_to_that_A": 5.3, "over_the_lowest_form_eV": {"r²SCAN": 0.93}}, {"form": "H", "Ti": {"height_A": 0.58, "neighbours_A": {"W": [2.57, 2.65, 2.69, 2.72, 2.83, 2.86, 2.96, 2.98, 3.09, 3.23, 3.26]}, "next_atom_beyond_those_A": 3.92, "Voronoi_volume_A3": 18.8, "from_the_nearest_W_site_A": 0.2, "Bader_charge_e": 1.19}, "emptiest_W_site_before_it_was_emptied": {"height_A": 1.0, "neighbours_A": {"W": [2.67, 2.68, 2.78, 2.79, 2.86, 2.87, 2.88]}, "next_atom_beyond_those_A": 3.18, "Voronoi_volume_A3": 18.1}, "nearest_atom_to_that_site_now_A": 2.49, "Ti_to_that_A": 2.69, "over_the_lowest_form_eV": {"r²SCAN": 1.54}}, {"form": "I", "Ti": {"height_A": 1.92, "neighbours_A": {"W": [2.58, 2.67, 2.67, 2.72, 2.77, 2.87, 2.92, 2.97, 2.99, 3.11, 3.21]}, "next_atom_beyond_those_A": 3.75, "Voronoi_volume_A3": 18.2, "from_the_nearest_W_site_A": 0.18, "Bader_charge_e": 1.2}, "emptiest_W_site_before_it_was_emptied": {"height_A": 1.0, "neighbours_A": {"W": [2.67, 2.68, 2.78, 2.79, 2.86, 2.87, 2.88]}, "next_atom_beyond_those_A": 3.18, "Voronoi_volume_A3": 18.1}, "nearest_atom_to_that_site_now_A": 2.43, "Ti_to_that_A": 2.62, "over_the_lowest_form_eV": {"r²SCAN": 1.55}}, {"form": "J", "Ti": {"height_A": 0.62, "neighbours_A": {"W": [2.55, 2.62, 2.7, 2.71, 2.74, 2.86, 2.86, 2.97, 3.03, 3.08, 3.14, 3.2]}, "next_atom_beyond_those_A": 4.03, "Voronoi_volume_A3": 16.3, "from_the_nearest_W_site_A": 0.05, "Bader_charge_e": 1.18}, "emptiest_W_site_before_it_was_emptied": {"height_A": 1.0, "neighbours_A": {"W": [2.67, 2.68, 2.78, 2.79, 2.86, 2.87, 2.88]}, "next_atom_beyond_those_A": 3.18, "Voronoi_volume_A3": 18.1}, "nearest_atom_to_that_site_now_A": 2.47, "Ti_to_that_A": 4.85, "over_the_lowest_form_eV": {"r²SCAN": 1.59}}], "lowest_form_over_the_lowest_state_of_Ti_here_eV": {"r²SCAN": 1.77, "PBEsol": 1.84, "RPBE": 1.68}, "main_hops": [{"hop": 1, "between_forms": ["H", "C"], "atoms_that_move_A": [["Ti", 2.55]], "Ti_at_the_top": {"height_A": 0.23, "neighbours_A": {"W": [2.55, 2.57, 2.69, 2.76, 2.8]}, "next_atom_beyond_those_A": 3.09, "Voronoi_volume_A3": 20.9, "Bader_charge_e": 1.15}, "top_over_its_two_ends_eV": {"r²SCAN": [0.34, 1.48]}, "top_over_the_lowest_form_eV": {"r²SCAN": 1.88}}, {"hop": 2, "between_forms": ["H", "one that isn't listed"], "atoms_that_move_A": [["W", 2.32]], "W_at_the_top": {"height_A": 0.67, "neighbours_A": {"W": [2.63, 2.66, 2.7, 2.75, 2.87, 2.9, 3.11, 3.26]}, "next_atom_beyond_those_A": 3.35, "Voronoi_volume_A3": 20.4, "Bader_charge_e": 0.03}, "top_over_the_lowest_form_eV": {"r²SCAN": 1.99}}, {"hop": 3, "between_forms": ["D", "G"], "atoms_that_move_A": [["W", 2.57]], "W_at_the_top": {"height_A": 1.35, "neighbours_A": {"W": [2.45, 2.61, 2.63, 2.72]}, "next_atom_beyond_those_A": 3.04, "Voronoi_volume_A3": 18.9, "Bader_charge_e": 0.1}, "top_over_its_two_ends_eV": {"r²SCAN": [1.46, 1.13]}, "top_over_the_lowest_form_eV": {"r²SCAN": 2.06}}, {"hop": 4, "between_forms": ["I", "F"], "atoms_that_move_A": [["Ti", 2.72]], "Ti_at_the_top": {"height_A": 1.6, "neighbours_A": {"W": [2.52, 2.6, 2.71, 2.74, 2.75]}, "next_atom_beyond_those_A": 3.05, "Voronoi_volume_A3": 20.3, "Bader_charge_e": 1.18}, "top_over_its_two_ends_eV": {"r²SCAN": [0.54, 1.41]}, "top_over_the_lowest_form_eV": {"r²SCAN": 2.09}}, {"hop": 5, "between_forms": ["I", "one that isn't listed"], "atoms_that_move_A": [["W", 2.36]], "W_at_the_top": {"height_A": 0.64, "neighbours_A": {"W": [2.61, 2.69, 2.73, 2.74, 2.88], "Ti": [2.83]}, "next_atom_beyond_those_A": 3.18, "Voronoi_volume_A3": 20.4, "Bader_charge_e": -0.05}, "top_over_the_lowest_form_eV": {"r²SCAN": 2.1}}, {"hop": 6, "between_forms": ["J", "E"], "atoms_that_move_A": [["W", 2.37]], "W_at_the_top": {"height_A": 0.67, "neighbours_A": {"W": [2.57, 2.65, 2.74, 2.77, 2.79, 2.99, 3.2, 3.21]}, "next_atom_beyond_those_A": 3.33, "Voronoi_volume_A3": 20.5, "Bader_charge_e": -0.02}, "top_over_its_two_ends_eV": {"r²SCAN": [0.53, 1.45]}, "top_over_the_lowest_form_eV": {"r²SCAN": 2.12}}], "lowest_route_along_[1-10]": {"hops_in_a_repeat": 20, "repeat_A": {"[1-10]": 4.48, "[11-3]": 0.0}, "highest_hop": 6, "migration_barrier_eV": {"r²SCAN": 2.12, "PBEsol": 2.03, "RPBE": 1.96}}, "lowest_route_along_[11-3]": {"hops_in_a_repeat": 28, "repeat_A": {"[1-10]": 0.0, "[11-3]": 5.26}, "highest_hop": 3, "migration_barrier_eV": {"r²SCAN": 2.06, "PBEsol": 1.86, "RPBE": 1.87}}}, {"defect": "Ti as an interstitial, or on a site beside an interstitial W atom", "searched": {"PET-MAD": {"starts": 180, "forms": 104, "paths": 1396}, "r²SCAN": {"forms": 18, "paths": 10, "further_tops_looked_at": 26}}, "forms": [{"form": "A", "Ti": {"height_A": 2.96, "neighbours_A": {"W": [2.23, 2.42, 2.64, 2.65, 2.73, 2.89]}, "next_atom_beyond_those_A": 2.94, "Voronoi_volume_A3": 14.6, "from_the_nearest_W_site_A": 0.51, "Bader_charge_e": 1.06}, "W_atom_farthest_off_a_site": {"height_A": 0.9, "neighbours_A": {"Ti": [2.23], "W": [2.4, 2.6, 2.64, 2.69, 2.7, 2.75]}, "next_atom_beyond_those_A": 2.89, "Voronoi_volume_A3": 14.1, "from_the_nearest_W_site_A": 1.72}, "Ti_to_that_A": 2.23, "host_atoms_well_off_their_sites": 2, "over_the_lowest_form_eV": {"r²SCAN": 0.0}}, {"form": "B", "Ti": {"height_A": 0.8, "neighbours_A": {"W": [2.25, 2.34, 2.57, 2.66, 2.69, 2.7, 2.77, 2.82]}, "next_atom_beyond_those_A": 2.89, "Voronoi_volume_A3": 14.0, "from_the_nearest_W_site_A": 1.82, "Bader_charge_e": 0.91}, "host_atoms_well_off_their_sites": 1, "over_the_lowest_form_eV": {"r²SCAN": 0.02}}, {"form": "C", "Ti": {"height_A": 0.81, "neighbours_A": {"W": [2.26, 2.33, 2.56, 2.69, 2.71, 2.72, 2.74, 2.8]}, "next_atom_beyond_those_A": 2.9, "Voronoi_volume_A3": 13.9, "from_the_nearest_W_site_A": 1.82, "Bader_charge_e": 0.92}, "host_atoms_well_off_their_sites": 1, "over_the_lowest_form_eV": {"r²SCAN": 0.14}}, {"form": "D", "Ti": {"height_A": 0.52, "neighbours_A": {"W": [2.23, 2.34, 2.56, 2.66, 2.7, 2.71, 2.83, 2.84, 2.86]}, "next_atom_beyond_those_A": 3.05, "Voronoi_volume_A3": 14.0, "from_the_nearest_W_site_A": 1.57, "Bader_charge_e": 0.9}, "over_the_lowest_form_eV": {"r²SCAN": 0.15}}, {"form": "E", "Ti": {"height_A": 2.6, "neighbours_A": {"W": [2.7, 2.73, 2.74, 2.75, 2.76, 2.76, 2.79, 2.83, 3.07, 3.11, 3.11, 3.14, 3.24, 3.24]}, "next_atom_beyond_those_A": 3.9, "Voronoi_volume_A3": 16.0, "from_the_nearest_W_site_A": 0.15, "Bader_charge_e": 1.26}, "W_atom_farthest_off_a_site": {"height_A": 0.76, "neighbours_A": {"W": [2.33, 2.36]}, "next_atom_beyond_those_A": 2.61, "Voronoi_volume_A3": 14.4, "from_the_nearest_W_site_A": 1.81}, "Ti_to_that_A": 3.9, "host_atoms_well_off_their_sites": 2, "over_the_lowest_form_eV": {"r²SCAN": 0.62}}, {"form": "F", "Ti": {"height_A": 0.63, "neighbours_A": {"W": [2.64, 2.67, 2.7, 2.71, 2.74, 2.8, 2.82, 3.03, 3.03, 3.14, 3.18, 3.18, 3.26]}, "next_atom_beyond_those_A": 4.15, "Voronoi_volume_A3": 16.5, "from_the_nearest_W_site_A": 0.06, "Bader_charge_e": 1.22}, "W_atom_farthest_off_a_site": {"height_A": 0.49, "neighbours_A": {"W": [2.3, 2.4, 2.57, 2.63, 2.73, 2.83, 2.86, 2.9], "Ti": [2.7]}, "next_atom_beyond_those_A": 3.08, "Voronoi_volume_A3": 14.4, "from_the_nearest_W_site_A": 1.55}, "Ti_to_that_A": 2.7, "host_atoms_well_off_their_sites": 1, "over_the_lowest_form_eV": {"r²SCAN": 0.78}}, {"form": "G", "Ti": {"height_A": 1.63, "neighbours_A": {"W": [2.61, 2.65, 2.66, 2.8, 2.8, 2.81, 2.91, 2.95]}, "next_atom_beyond_those_A": 3.27, "Voronoi_volume_A3": 17.5, "from_the_nearest_W_site_A": 1.0, "Bader_charge_e": 1.18}, "W_atom_farthest_off_a_site": {"height_A": 0.25, "neighbours_A": {"W": [2.34, 2.49, 2.67, 2.68, 2.71, 2.74, 2.9, 2.95]}, "next_atom_beyond_those_A": 3.02, "Voronoi_volume_A3": 15.5, "from_the_nearest_W_site_A": 1.27}, "Ti_to_that_A": 3.42, "host_atoms_well_off_their_sites": 2, "over_the_lowest_form_eV": {"r²SCAN": 0.94}}], "lowest_form_over_the_lowest_state_of_Ti_here_eV": {"r²SCAN": 2.54, "PBEsol": 2.44, "RPBE": 2.45}, "main_hops": [{"hop": 1, "between_forms": ["G", "E"], "atoms_that_move_A": [["W", 1.2], ["Ti", 1.08], ["W", 0.83]], "Ti_at_the_top": {"height_A": 1.95, "neighbours_A": {"W": [2.62, 2.65, 2.71, 2.78, 2.88, 2.9, 3.06, 3.1, 3.21, 3.27]}, "next_atom_beyond_those_A": 3.36, "Voronoi_volume_A3": 18.0, "Bader_charge_e": 1.24}, "top_over_its_two_ends_eV": {"r²SCAN": [0.07, 0.4]}, "top_over_the_lowest_form_eV": {"r²SCAN": 1.02}}, {"hop": 2, "between_forms": ["C", "G"], "atoms_that_move_A": [["W", 2.13], ["Ti", 0.85]], "Ti_at_the_top": {"height_A": 1.46, "neighbours_A": {"W": [2.38, 2.58, 2.63, 2.64, 2.81, 2.83, 2.85, 2.91]}, "next_atom_beyond_those_A": 3.13, "Voronoi_volume_A3": 16.3, "Bader_charge_e": 1.04}, "top_over_its_two_ends_eV": {"r²SCAN": [1.11, 0.31]}, "top_over_the_lowest_form_eV": {"r²SCAN": 1.25}}, {"hop": 3, "between_forms": ["one that isn't listed", "E"], "atoms_that_move_A": [["W", 2.22], ["W", 1.04], ["W", 0.98]], "W_at_the_top": {"height_A": 1.02, "neighbours_A": {"W": [2.38, 2.41, 2.56, 2.6, 2.61, 2.75, 2.9, 2.97]}, "next_atom_beyond_those_A": 3.14, "Voronoi_volume_A3": 15.4, "Bader_charge_e": -0.2}, "top_over_the_lowest_form_eV": {"r²SCAN": 1.25}}, {"hop": 4, "between_forms": ["D", "F"], "atoms_that_move_A": [["W", 2.78], ["Ti", 2.74]], "Ti_at_the_top": {"height_A": 0.52, "neighbours_A": {"W": [2.55, 2.62, 2.62, 2.68, 2.68, 2.77, 2.91, 2.92, 2.94]}, "next_atom_beyond_those_A": 3.49, "Voronoi_volume_A3": 16.5, "Bader_charge_e": 1.08}, "top_over_its_two_ends_eV": {"r²SCAN": [1.89, 1.25]}, "top_over_the_lowest_form_eV": {"r²SCAN": 2.03}}], "lowest_route_along_[1-10]": {"hops_in_a_repeat": 6, "repeat_A": {"[1-10]": 4.48, "[11-3]": 0.0}, "highest_hop": 4, "migration_barrier_eV": {"r²SCAN": 2.03, "PBEsol": 2.03, "RPBE": 1.86}}, "lowest_route_along_[11-3]": {"hops_in_a_repeat": 6, "repeat_A": {"[1-10]": 0.0, "[11-3]": 5.26}, "highest_hop": 3, "migration_barrier_eV": {"r²SCAN": 1.25, "PBEsol": 1.16, "RPBE": 1.09}}}], "result": {"in the perfect crystal": {"carried_in_r²SCAN_by": "Ti in place of W, with one W vacancy", "activation_energy_eV": {"r²SCAN": 5.57, "PBEsol": 5.29, "RPBE": 4.98}}, "along [1-10]": {"carried_in_r²SCAN_by": "Ti in place of W, with one W vacancy", "activation_energy_eV": {"r²SCAN": 3.89, "PBEsol": 3.87, "RPBE": 3.65}}, "along [11-3]": {"carried_in_r²SCAN_by": "Ti as an interstitial, or on a site beside an interstitial W atom", "activation_energy_eV": {"r²SCAN": 3.79, "PBEsol": 3.61, "RPBE": 3.54}}, "segregation_energy_eV_negative_if_bound": {"r²SCAN": 0.01, "PBEsol": 0.07, "RPBE": 0.02}, "easiest_top_over_the_lowest_state_in_the_perfect_crystal_eV": {"r²SCAN": 3.8, "PBEsol": 3.68, "RPBE": 3.56}, "easiest_direction_less_the_perfect_crystal_eV": {"r²SCAN": -1.78, "PBEsol": -1.68, "RPBE": -1.44}, "agreement": "The methods agree on the sign. In r²SCAN, PBEsol and RPBE the activation energy is lower along the boundary. They span 0.34 eV, or 19% of the largest.", "with_the_segregation_energy_counted": {"about": "That difference plus the segregation energy is the change in the activation energy of the flux of Ti, while it's dilute and in equilibrium with the perfect crystal. A strongly bound one soon fills its sites, and then gains less.", "easiest_direction_less_the_perfect_crystal_eV": {"r²SCAN": -1.77, "PBEsol": -1.61, "RPBE": -1.42}, "agreement": "The methods agree on the sign. In r²SCAN, PBEsol and RPBE that flux has a lower activation energy along the boundary. They span 0.35 eV, or 20% of the largest."}, "log10_rates": {"about": "The common logarithm of (kT/h) exp(−E/kT), per second, with that activation energy as E. The prefactor is assumed, and entropies and correlation are left out, so it may be off by a few powers of ten.", "at_100_C": {"easiest direction": {"r²SCAN": -38.3, "PBEsol": -35.9, "RPBE": -34.9, "spread": 3.4}, "perfect crystal": {"r²SCAN": -62.3, "PBEsol": -58.6, "RPBE": -54.4, "spread": 7.9}}, "at_400_C": {"easiest direction": {"r²SCAN": -15.2, "PBEsol": -13.9, "RPBE": -13.4, "spread": 1.8}, "perfect crystal": {"r²SCAN": -28.6, "PBEsol": -26.5, "RPBE": -24.1, "spread": 4.5}}}}, "structures": {"of": "Ti as an interstitial, or on a site beside an interstitial W atom, at the boundary, relaxed in r²SCAN", "cell_A": [[8.9633, 5.2552, 0.0], [-8.9633, 5.2552, 0.0], [0.0, 0.0, 26.1958]], "boundary_at_z_A": 13.1, "symbols": "W W W W W W W W W W W W W W W W W W W W W W W W W W W W W W W W W W W W W W W W W W W W W W W W W W W W W W W W W W W W W W W W W W W W W W W W W W W W W W W W W W W W W W W W W W W W W W W W W W W W W W W W W W W W W W W W W W W W W W W W W W W W W W W W W W W W W W W W W W W W W W W W W W W W W W W W Ti", "lowest_form_A": [[-4.38, 6.34, 0.64], [-2.14, 10.18, 1.0], [-4.33, 8.73, 1.9], [-0.15, 6.1, 24.29], [-2.34, 7.55, 25.2], [-0.1, 8.97, 25.56], [0.1, 1.09, 0.64], [2.34, 4.92, 1.0], [0.15, 3.47, 1.9], [4.33, 0.84, 24.29], [2.14, 2.29, 25.2], [4.38, 3.71, 25.56], [0.1, 6.34, 0.64], [2.34, 10.18, 1.0], [0.15, 8.73, 1.9], [4.33, 6.1, 24.29], [2.14, 7.55, 25.2], [4.38, 8.97, 25.56], [4.59, 6.34, 0.64], [6.82, 10.18, 1.0], [4.64, 8.73, 1.9], [8.81, 6.1, 24.29], [6.62, 7.55, 25.2], [8.86, 8.97, 25.56], [-2.1, 7.28, 2.45], [-4.35, 5.85, 3.18], [-2.11, 9.66, 3.8], [-4.35, 8.24, 4.52], [-2.12, 6.8, 5.17], [-4.35, 5.36, 5.83], [-2.13, 9.18, 6.52], [-4.35, 7.76, 7.18], [-2.13, 6.3, 7.88], [-4.38, 10.14, 8.54], [-2.14, 8.7, 9.26], [-4.33, 7.29, 9.86], [-2.17, 5.82, 10.64], [-4.4, 9.61, 11.16], [-2.32, 8.08, 12.78], [-4.55, 6.71, 12.42], [-0.12, 9.46, 13.73], [-2.34, 5.62, 14.19], [-0.1, 7.07, 14.98], [-2.33, 8.5, 15.63], [-0.12, 9.93, 16.35], [-2.35, 6.1, 16.97], [-0.12, 7.53, 17.67], [-2.36, 8.97, 18.34], [-0.13, 10.4, 19.02], [-2.36, 6.58, 19.68], [-0.13, 8.01, 20.35], [-2.37, 9.44, 21.04], [-0.14, 5.62, 21.68], [-2.38, 7.05, 22.39], [-0.13, 8.48, 23.02], [-2.38, 9.92, 23.74], [2.38, 2.03, 2.44], [0.12, 0.59, 3.18], [2.38, 4.41, 3.8], [0.12, 2.98, 4.52], [2.37, 1.55, 5.14], [0.12, 0.1, 5.83], [2.36, 3.94, 6.51], [0.1, 2.5, 7.17], [2.36, 1.08, 7.74], [0.1, 4.88, 8.52], [2.34, 3.48, 9.21], [0.04, 2.02, 9.83], [2.22, -0.08, 12.2], [0.08, 4.32, 11.14], [2.27, 2.98, 12.06], [0.03, 1.49, 12.43], [4.41, 4.18, 13.74], [2.15, 0.46, 14.54], [4.42, 1.82, 15.02], [2.14, 3.24, 15.62], [4.38, 4.67, 16.33], [2.12, 0.86, 17.07], [4.38, 2.28, 17.69], [2.12, 3.72, 18.34], [4.36, 5.14, 19.01], [2.11, 1.33, 19.7], [4.35, 2.76, 20.36], [2.11, 4.19, 21.04], [4.35, 0.37, 21.68], [2.1, 1.8, 22.4], [4.35, 3.23, 23.02], [2.1, 4.66, 23.74], [2.38, 7.28, 2.45], [0.13, 5.85, 3.18], [2.38, 9.66, 3.8], [0.12, 8.24, 4.52], [2.36, 6.8, 5.18], [0.12, 5.36, 5.84], [2.36, 9.17, 6.5], [0.1, 7.74, 7.19], [2.36, 6.32, 7.88], [0.1, 10.13, 8.5], [2.34, 8.69, 9.22], [0.1, 7.22, 9.83], [2.32, 5.84, 10.7], [0.0, 9.52, 11.09], [2.19, 7.93, 12.93], [-0.07, 6.71, 12.38], [4.41, 9.4, 13.78], [2.16, 5.58, 14.21], [4.38, 7.04, 15.04], [2.13, 8.46, 15.67], [4.38, 9.93, 16.36], [2.12, 6.09, 16.98], [4.36, 7.53, 17.68], [2.12, 8.96, 18.36], [4.37, 10.4, 19.02], [2.11, 6.58, 19.69], [4.35, 8.01, 20.36], [2.11, 9.44, 21.04], [4.35, 5.62, 21.68], [2.1, 7.05, 22.39], [4.35, 8.48, 23.02], [2.1, 9.92, 23.75], [6.86, 7.28, 2.46], [4.61, 5.85, 3.18], [6.86, 9.66, 3.81], [4.61, 8.23, 4.52], [6.84, 6.8, 5.16], [4.6, 5.36, 5.85], [6.84, 9.18, 6.52], [4.6, 7.74, 7.2], [6.82, 6.3, 7.87], [4.59, 10.13, 8.51], [6.82, 8.68, 9.24], [4.58, 7.24, 9.87], [6.79, 5.8, 10.62], [4.6, 9.56, 11.14], [6.77, 8.16, 12.13], [4.53, 6.7, 12.45], [8.88, 9.47, 13.72], [6.64, 5.67, 14.22], [8.83, 7.09, 15.02], [6.6, 8.5, 15.61], [8.85, 9.93, 16.31], [6.61, 6.1, 16.98], [8.84, 7.54, 17.68], [6.6, 8.97, 18.33], [8.84, 10.4, 19.0], [6.59, 6.58, 19.68], [8.83, 8.01, 20.36], [6.6, 9.44, 21.04], [8.83, 5.62, 21.68], [6.58, 7.05, 22.39], [8.83, 8.48, 23.02], [6.58, 9.92, 23.74], [2.35, 0.74, 10.14]], "top_of_the_easiest_route_A": [[-4.38, 6.34, 0.64], [-2.14, 10.18, 1.0], [-4.33, 8.73, 1.9], [-0.15, 6.1, 24.29], [-2.34, 7.55, 25.2], [-0.1, 8.97, 25.56], [0.1, 1.09, 0.64], [2.34, 4.92, 1.0], [0.15, 3.47, 1.9], [4.33, 0.84, 24.29], [2.14, 2.29, 25.2], [4.38, 3.71, 25.56], [0.1, 6.34, 0.64], [2.34, 10.18, 1.0], [0.15, 8.73, 1.9], [4.33, 6.1, 24.29], [2.14, 7.55, 25.2], [4.38, 8.97, 25.56], [4.59, 6.34, 0.64], [6.82, 10.18, 1.0], [4.64, 8.73, 1.9], [8.81, 6.1, 24.29], [6.62, 7.55, 25.2], [8.86, 8.97, 25.56], [-2.1, 7.3, 2.46], [-4.35, 5.87, 3.18], [-2.11, 9.7, 3.8], [-4.36, 8.28, 4.51], [-2.12, 6.85, 5.16], [-4.36, 5.42, 5.83], [-2.13, 9.25, 6.51], [-4.37, 7.83, 7.17], [-2.13, 6.38, 7.86], [-4.39, 10.22, 8.54], [-2.17, 8.77, 9.21], [-4.35, 7.38, 9.84], [-2.15, 5.9, 10.58], [-4.4, 9.71, 11.19], [-2.24, 8.25, 12.06], [-4.51, 6.78, 12.44], [-0.03, 9.34, 13.75], [-2.34, 5.51, 14.15], [-0.13, 6.93, 15.04], [-2.32, 8.4, 15.6], [-0.12, 9.84, 16.36], [-2.36, 6.01, 16.97], [-0.11, 7.45, 17.68], [-2.35, 8.89, 18.34], [-0.12, 10.33, 19.01], [-2.36, 6.51, 19.68], [-0.13, 7.95, 20.36], [-2.37, 9.39, 21.03], [-0.13, 5.58, 21.68], [-2.38, 7.02, 22.4], [-0.13, 8.46, 23.02], [-2.38, 9.9, 23.75], [2.38, 2.05, 2.45], [0.12, 0.61, 3.18], [2.37, 4.45, 3.8], [0.13, 3.02, 4.51], [2.36, 1.59, 5.14], [0.12, 0.16, 5.83], [2.36, 4.01, 6.51], [0.11, 2.57, 7.17], [2.35, 1.17, 7.77], [0.1, 4.96, 8.53], [2.34, 3.58, 9.21], [0.05, 2.1, 9.83], [2.33, 0.88, 10.33], [0.09, 4.4, 11.16], [2.29, 3.04, 12.04], [0.14, 1.49, 12.43], [4.44, 4.06, 13.75], [2.17, 0.31, 14.44], [4.41, 1.69, 15.05], [2.14, 3.11, 15.63], [4.39, 4.56, 16.34], [2.13, 0.76, 17.03], [4.38, 2.2, 17.68], [2.12, 3.64, 18.34], [4.37, 5.07, 19.01], [2.12, 1.27, 19.7], [4.36, 2.7, 20.36], [2.11, 4.14, 21.04], [4.35, 0.33, 21.68], [2.1, 1.76, 22.4], [4.35, 3.21, 23.02], [2.1, 4.64, 23.74], [2.38, 7.3, 2.46], [0.13, 5.87, 3.18], [2.38, 9.7, 3.8], [0.13, 8.28, 4.52], [2.36, 6.85, 5.17], [0.12, 5.42, 5.84], [2.36, 9.25, 6.52], [0.11, 7.82, 7.2], [2.35, 6.4, 7.88], [0.09, 10.22, 8.49], [2.34, 8.84, 9.25], [0.09, 7.34, 9.87], [2.31, 5.96, 10.69], [-0.07, 9.7, 11.1], [2.29, 9.74, 12.08], [-0.08, 6.67, 12.42], [4.42, 9.3, 13.77], [2.17, 5.38, 14.27], [4.41, 6.9, 15.07], [2.17, 7.65, 13.22], [4.39, 9.83, 16.37], [2.13, 5.98, 17.01], [4.37, 7.44, 17.68], [2.12, 8.89, 18.38], [4.37, 10.33, 19.02], [2.12, 6.51, 19.7], [4.36, 7.95, 20.36], [2.11, 9.4, 21.04], [4.35, 5.58, 21.68], [2.1, 7.02, 22.39], [4.35, 8.46, 23.02], [2.1, 9.9, 23.75], [6.86, 7.3, 2.46], [4.61, 5.87, 3.18], [6.86, 9.7, 3.8], [4.6, 8.28, 4.52], [6.84, 6.85, 5.16], [4.6, 5.42, 5.84], [6.84, 9.25, 6.51], [4.58, 7.82, 7.2], [6.81, 6.38, 7.86], [4.59, 10.22, 8.5], [6.83, 8.77, 9.2], [4.57, 7.35, 9.87], [6.78, 5.92, 10.59], [4.71, 9.72, 11.13], [6.82, 8.22, 12.04], [4.55, 6.78, 12.44], [8.86, 9.33, 13.74], [6.66, 5.5, 14.12], [8.84, 6.96, 15.02], [6.6, 8.4, 15.6], [8.85, 9.82, 16.33], [6.63, 6.01, 16.97], [8.84, 7.45, 17.68], [6.61, 8.89, 18.33], [8.84, 10.33, 19.01], [6.6, 6.51, 19.68], [8.83, 7.96, 20.36], [6.6, 9.39, 21.04], [8.83, 5.58, 21.68], [6.59, 7.02, 22.39], [8.84, 8.46, 23.02], [6.58, 9.9, 23.75], [-6.82, 3.11, 15.76]]}, "run_times": ["search for forms and paths on the learned potential PET-MAD, 26 runs (127 to 153 atoms): 1 to 2,624 s each on 8 vCPUs (AMD EPYC, AMD EPYC 9755, Intel Xeon).", "search for forms and paths on the learned potential PET-MAD, 2 runs (151 to 153 atoms): 2,616 to 10,386 s each on 16 vCPUs (AMD EPYC 9755).", "force constants on the learned potential PET-MAD, from which DFT's optimiser starts, 27 runs (151 to 153 atoms): 40 to 375 s each on 8 vCPUs (AMD EPYC 9755).", "r²SCAN relaxations of forms, paths and saddles in the DFT code, 33 runs (151 to 153 atoms): 11 to 206 s each on one H100.", "r²SCAN single point, with a search for lower electronic states, in the DFT code, 30 runs (128 to 153 atoms): 35 to 51 s each on one H100.", "PBEsol stresses of the perfect crystal, for its lattice, in the DFT code (1 atoms): 4 s on 16 vCPUs (AMD EPYC).", "PBEsol single point, with a search for lower electronic states, in the DFT code, 11 runs (151 to 153 atoms): 23 to 26 s each on one H100.", "RPBE stresses of the perfect crystal, for its lattice, in the DFT code (1 atoms): 5 s on 16 vCPUs (AMD EPYC).", "RPBE single point, with a search for lower electronic states, in the DFT code, 11 runs (151 to 153 atoms): 23 to 40 s each on one H100.", "PBEsol single point, with a search for lower electronic states, in the DFT code, 2 runs (128 to 152 atoms): 88 to 330 s each on 16 vCPUs (AMD EPYC, AMD EPYC 9R45).", "RPBE single point, with a search for lower electronic states, in the DFT code, 2 runs (128 to 152 atoms): 81 to 673 s each on 16 vCPUs (AMD EPYC, Intel Xeon 6975P-C).", "r²SCAN relaxations of forms, paths and saddles in the DFT code, 5 runs (127 to 128 atoms): 152 to 631 s each on 8 vCPUs (AMD EPYC).", "PBEsol single point, with a search for lower electronic states, in the DFT code, 4 runs (127 to 128 atoms): 13 to 20 s each on one H200.", "RPBE single point, with a search for lower electronic states, in the DFT code, 4 runs (127 to 128 atoms): 18 to 21 s each on one H200.", "r²SCAN single point, with a search for lower electronic states, in the DFT code, 7 runs (127 to 128 atoms): 248 to 293 s each on 16 vCPUs (AMD EPYC)."]}